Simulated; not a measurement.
{"formula": "Cr2CoB2", "space_group": "Immm", "property": "electric field gradients and quadrupole couplings", "method": {"name": "r²SCAN", "program": "dft", "known_error": "In our tests on 74 crystals, none a known magnet or with a U, 83 quadrupole couplings lay typically 10% from the measured ones, but small ones can be far off, and in four salts with nearly degenerate d orbitals Fe's Mössbauer splittings were mostly 1.6 to 3 times too large."}, "notes": ["The gradients are for atoms at rest. Vzz is the tensor's principal value of largest size. A coupling is the size of eQVzz/h, for the isotope's tabulated quadrupole moment Q (Stone, IAEA, INDC(NDS)-0833, 2021).", "The gradients are those of the magnetic state, whose order, uneven filling of the orbitals or slight distortion can give a site a gradient or an asymmetry that the structure's symmetry forbids. Where it makes a site's atoms differ, the largest is given. An NQR line leaves out the hyperfine field of that order, which would split it.", "The remaining notes are on the crystal's structure and ground state.", "r²SCAN puts the magnetic metals Cr, Fe and Co too low in energy beside many of their compounds, so one that has been made can seem unstable, most of all where that element is among its competing phases.", "r²SCAN can give a metal moments that are too large, or that the real one lacks, and can choose the wrong order."], "caution": "Some of these results are doubtful; see the notes after them.", "values": {"sites": {"Cr": {"Vzz_1e21_V_per_m2": -0.99, "asymmetry": 0.28, "isotope": "53Cr", "quadrupole_coupling_size_MHz": 3.61, "highest_NQR_line_MHz": 1.83}, "Co": {"Vzz_1e21_V_per_m2": -1.52, "asymmetry": 0.8, "isotope": "59Co", "quadrupole_coupling_size_MHz": 15.4, "highest_NQR_line_MHz": 3.08}, "B": {"Vzz_1e21_V_per_m2": -0.21, "asymmetry": 0.95, "Vzz_axis": "along a", "isotope": "11B", "quadrupole_coupling_size_MHz": 0.207, "highest_NQR_line_MHz": 0.118}}}, "structure": {"cell": {"a": 2.985, "b": 4.396, "c": 6.713}, "sites": [["Cr", "4i", 0, 0, 0.2988], ["Co", "2b", 0, 0.5, 0.5], ["B", "4g", 0, 0.3016, 0]], "relaxed_in": "r²SCAN", "starting_structure": "a guess, made by putting other elements into another crystal's structure, and relaxing or resizing it with learned potentials"}, "ground_state": {"method": "r²SCAN", "program": "dft", "energy_above_hull_meV_per_atom": 71, "magnetic_order": "antiferromagnetic"}, "notes_on_the_results": {"notes": ["By Löwdin's projections, B's p orbital along the axis of Vzz holds 0.92 electrons, and the two across it 0.91 each on average. These counts move charge from anions to cations, so they compare only between sites with like neighbours, and to about 0.03 electron. In our tests an imbalance of under 0.2 electron followed the gradient poorly.", "At Cr and Co, a coarser mesh of k-points may change the gradient by up to a quarter, or by 0.04 × 10²¹ V/m² where it is small.", "Where the asymmetry is near 1, Vzz's sign and axis say little."]}, "run_times": {"this_property": ["r²SCAN single point with electric field gradients, 2 runs (5 atoms, spin-polarised): 83 s (4,608 k-points) and 2.6 min (8,640 k-points) on 16 vCPUs (Intel Xeon).", "r²SCAN single point (5 atoms, 2,048 k-points, spin-polarised): 1.7 min on 4 vCPUs (AMD EPYC).", "Together these used 71 vCPU-minutes."]}}